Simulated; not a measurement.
{"formula": "FeSbSe", "space_group": "P2_1/c", "property": "point defect", "of": {"defect": "N on Se's site"}, "method": {"name": "HSE06 supercell at one k-point, with the atoms held where r²SCAN left them after a search in PBEsol, and corrected for its size", "program": "VASP 6.6.1, with our DFT code for the band gap and the permittivities, and pydefect 0.10.1 for the correction", "known_error": "Only two deep acceptors' levels were checked, which were 0.06 and 0.13 eV deeper than measured."}, "notes": ["Charges from +3 to −1 were calculated, in a supercell of 72 atoms whose images lie 11.5 Å apart. There, at one mean-value k-point, away from Γ, VASP relaxed 17 defect structures with PBEsol, and then, with r²SCAN, the best at each charge that the defect held. A relaxation stops, often at its first step in the second functional, once it is predicted to gain under 4 meV more in the first or 8 meV in the second, and that gain is counted. One that runs out of steps may have up to 50 meV left. The size correction (after Kumagai and Oba) uses a static permittivity of 34 to 36 by axis."], "caution": "Some of these results are doubtful; see the notes after them.", "values": {"stable_charges": null, "transition_levels": null}, "structure": {"cell": {"a": 6.205, "b": 6.099, "c": 6.211, "beta": 113.35}, "sites": [["Fe", "4e", 0.2096, 0.0089, 0.202], ["Sb", "4e", 0.3569, 0.638, 0.1248], ["Se", "4e", 0.1461, 0.1376, 0.8278]], "relaxed_in": "r²SCAN", "starting_structure": "a calculated one from the Materials Project"}, "ground_state": {"method": "r²SCAN", "program": "our DFT code", "energy_above_hull_meV_per_atom": 137, "magnetic_order": "none"}, "notes_on_the_results": {"notes": ["VASP then ran HSE06 on five of the defect's structures and on the perfect cell, with the atoms held. Those are the states that were stable in r²SCAN or might become so, and the hybrid hasn't tested any other charge. The valence-band top is the perfect cell's highest level, moved by r²SCAN's step from its k-point to the true top, and the gap of 1.2 eV is HSE06's by our DFT code. These values leave out spin–orbit coupling, which hardly changes the ground state's gap.", "Its levels in HSE06 aren't settled, since not every run finished soundly.", "Counting from the valence-band top, the study from r²SCAN's energies, in the same gap, has (+3/+2) at 0.28 eV; (+2/0) unsettled at 0.80 eV. Not all of that study's levels are settled.", "These further numbers aren't settled. By HSE06's own states, at +1 and −1, (+1/−1) lies 0.41 eV above the valence-band top.", "The remaining notes are on the crystal's structure and ground state.", "Without spin–orbit coupling, a narrow gap in r²SCAN of a compound of Sb, Te, Hg or Tl can be too wide as well as too narrow."]}, "run_times": {"this_property": ["Our DFT code, r²SCAN single point (12 atoms, 48 k-points): 12 s on 4 vCPUs (AMD EPYC).", "Our DFT code, HSE06 single point with band energies (12 atoms, 72 k-points, bands at 8 k-points): 4.6 min on 16 vCPUs (AMD EPYC).", "Our DFT code, HSE06 single point (12 atoms, 72 k-points): 1.9 min on 16 vCPUs (AMD EPYC).", "Our DFT code, r²SCAN single point with band energies (12 atoms, 96 k-points, bands at 4 k-points): 15 s on 4 vCPUs (AMD EPYC).", "Our DFT code, r²SCAN DFPT Γ-point phonons, permittivity and Born charges with their ground state (12 atoms, 180 k-points, further k-points of its own for the field's response): 4.6 min on 16 vCPUs (Intel Xeon).", "pydefect, finite-size charge corrections, 19 runs: 2 to 3 s each on 4 vCPUs, summing to 40 s.", "Its runs, timed or not, include those on the perfect crystal, and the semilocal search for the defect's structures."]}}